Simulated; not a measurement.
{"formula": "Nb3Rh3Pt2", "space_group": "Pmmm", "property": "orbital make-up of the electronic states", "method": {"name": "r²SCAN, with Löwdin's projections of the states", "program": "our DFT code", "known_error": "In our tests on 61 crystals, our DFT code and VASP agreed within 0.05 eV on a centre and 1 point on a share nine times in ten, but another choice of orbitals often changes a share by 10 to 60% of itself, and typically moves a centre by 0.1 eV, or by 0.3 for an early metal's d and 0.7 for a metal's p."}, "notes": ["Our DFT code projects the states on free atoms' orbitals, made orthogonal by Löwdin's method, and our own script averages over energy, so counts and shares are approximate.", "A shell's centre is the mean energy of the middle 80% of its filled states, over all its element's atoms, and its marks are the means around their 10% and 90% points. Its count includes its share of the bonds, so a formally empty shell has one too.", "Energies are from the Fermi level, and states are counted down to −12 eV, or −17 for Nb 4d. A shell may have gaps between its marks, so its centre is a mean and needn't be a level. Weight in a distant band can pull a mark far out, and the centre too.", "Densities of states are of both spins, and are converged to about 5%, except beside narrow peaks and in dips. Those at the Fermi level are averaged over about 0.1 eV, so beside a steep edge they take in its tail.", "The rest of the states lies in shells that aren't named, such as most elements' outer s, or in no orbital, as between the atoms. Most metals' empty p shells aren't projected on, so their neighbours' counts and shares take in part of that weight.", "These states are calculated without spin–orbit coupling, which would split Pt 5d."], "structure": {"cell": {"a": 3.936, "b": 3.967, "c": 7.874}, "sites": [["Nb", "1a", 0, 0, 0], ["Nb", "2s", 0.5, 0, 0.2603], ["Rh", "1c", 0, 0, 0.5], ["Rh", "1f", 0.5, 0.5, 0], ["Rh", "1h", 0.5, 0.5, 0.5], ["Pt", "2r", 0, 0.5, 0.2538]], "relaxed_in": "r²SCAN", "starting_structure": "a calculated one from the Alexandria database"}, "values": {"filled_shells": {"Nb 4d": {"electrons_per_atom": 4.1, "centre_eV": -2.87, "lower_mark_eV": -5.7, "upper_mark_eV": -0.5}, "Rh 4d": {"electrons_per_atom": 8.2, "centre_eV": -3.07, "lower_mark_eV": -5.5, "upper_mark_eV": -1.1}, "Pt 5d": {"electrons_per_atom": 8.8, "centre_eV": -4.28, "lower_mark_eV": -5.8, "upper_mark_eV": -1.9}}, "states_at_the_fermi_level_per_eV_per_atom": 0.57, "mean_states_per_eV_per_atom_in_ranges_from_the_fermi_level": {"−1.5 to 0 eV": 0.81, "−0.3 to 0 eV": 0.58, "0 to 0.3 eV": 0.68, "0 to 1.5 eV": 0.87}, "shares_at_the_fermi_level_percent": {"Nb 4d": 43, "Rh 4d": 34, "Pt 5d": 12, "the rest": 10}, "states_at_the_fermi_level_per_eV_per_atom_of_its_element": {"Nb 4d": 0.66, "Rh 4d": 0.52, "Pt 5d": 0.28}}, "ground_state": {"method": "r²SCAN", "program": "our DFT code", "energy_above_hull_meV_per_atom": 33, "magnetic_order": "none"}, "notes_on_the_results": {"notes": ["Within 1.5 eV of the Fermi level the density of states, per eV and atom and averaged over about 0.1 eV, is highest (1.34) at +1.30 eV. Within 1.5 eV of the Fermi level it is lowest (0.57) at −0.90 eV."]}, "run_times": {"this_property": ["Our DFT code, r²SCAN single point with density of states (8 atoms, 405 k-points, 2,601-point k-mesh for the density of states): 22 s on 16 vCPUs (AMD EPYC)."]}}